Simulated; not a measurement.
{"formula": "La5Y2In4", "space_group": "P2/m", "property": "relaxed structure and formation energy", "method": {"name": "r²SCAN", "program": "dft", "known_error": "On alloys and other crystals with few anions or none in our tests, it missed measured formation enthalpies by 0.05 eV per atom and volumes by 1.5% on average. Its competing phases and elements may have used any of our builds. Put on one zero, their energies agreed within 0.13 meV per atom in nine of ten, but about one magnetic run in fifty ended in another state."}, "notes": ["A learned potential took the relaxation's first steps, and DFT finished it. No distortion of lower symmetry was looked for, except any that an order of spins or orbitals brings, so the crystal may be unstable against one.", "The hull is built from a list of measured and predicted phases of these elements, in the same method. Most of those were relaxed by a learned potential and then loosely by DFT, which in a few left the potential's cell as it was.", "In our tests the cohesive energies of 22 transition metals missed by 0.4 eV per atom on average, and a compound carries its elements' errors in proportion.", "The states at the Fermi level are averaged over about 0.1 eV.", "A label such as La1 counts that element's sites, in the structure's order.", "The formation energy is relative to double hcp La, hcp Y (ferromagnetic in r²SCAN, unlike the real metal; the moments lower that metal by about 40 meV per Y atom) and tetragonal In.", "Our list of phases has no other structure of this formula, so none was compared."], "caution": "Some of these results are doubtful; see the notes after them.", "structure": {"cell": {"a": 9.021, "b": 3.437, "c": 10.989, "beta": 95.47}, "sites": [["La", "1a", 0, 0, 0], ["La", "2m", 0.0382, 0, 0.338], ["La", "2m", 0.3435, 0, 0.8621], ["Y", "2m", 0.4245, 0, 0.3616], ["In", "2n", 0.263, 0.5, 0.5737], ["In", "2n", 0.3005, 0.5, 0.1302]], "relaxed_in": "r²SCAN", "before_relaxation": {"source": "a calculated one from the Alexandria database", "space_group": "P2/m", "cell": {"a": 8.976, "b": 3.444, "c": 10.965, "beta": 95.3}, "sites": [["La", "1a", 0, 0, 0], ["La", "2m", 0.0403, 0, 0.3375], ["La", "2m", 0.3435, 0, 0.8617], ["Y", "2m", 0.423, 0, 0.3616], ["In", "2n", 0.2614, 0.5, 0.5746], ["In", "2n", 0.3006, 0.5, 0.1291]]}}, "values": {"formation_energy_eV_per_atom": -0.443, "energy_above_hull_meV_per_atom": 94, "cohesive_energy_eV_per_atom": 3.85, "band_gap_eV": 0.0, "states_at_fermi_level_per_eV_per_atom": 0.82, "unenhanced_sommerfeld_coefficient_mJ_per_K2_per_mol_of_atoms": 1.94, "density_g_per_cm3": 6.52, "volume_Å3_per_atom": 30.83, "magnetic_order": "antiferromagnetic", "kind_of_order_is_decided_in_this_method": false, "net_moment_μB_per_formula_unit": 0.0, "dimensions_of_bonding": 3, "is_polar": false, "nearest_neighbours_Å": {"Y–In": 3.18, "La–Y": 3.38, "La–In": 3.41}, "neighbours": {"La1": "4 In at 3.41 Å and 6 La (2 at 3.44, 2 at 3.58 and 2 at 3.70 Å)", "La2": "6 In (2 at 3.43, 2 at 3.57 and 2 at 3.85 Å), 5 La at 3.44 to 3.90 Å and 1 Y at 3.47 Å", "La3": "1 Y at 3.38 Å, 5 La at 3.44 to 3.94 Å and 6 In (2 at 3.46, 2 at 3.62 and 2 at 3.64 Å)", "Y": "6 In (2 at 3.18, 2 at 3.32 and 2 at 3.34 Å), 3 Y (1 at 3.21 and 2 at 3.44 Å) and 2 La at 3.38 and 3.47 Å", "In1": "4 Y (2 at 3.32 and 2 at 3.34 Å), 6 La (2 at 3.43, 2 at 3.57 and 2 at 3.62 Å) and 2 In at 3.44 Å", "In2": "2 Y at 3.18 Å, 8 La at 3.41 to 3.85 Å and 2 In at 3.44 Å"}, "lowest_mixture_of_other_formulas": [{"formula": "La5In3", "space_group": "I4/mcm", "share_of_atoms": 0.545, "formation_energy_eV_per_atom": -0.547, "structure_is_by_analogy": true}, {"formula": "Y3In2", "space_group": "I4/mcm", "share_of_atoms": 0.303, "formation_energy_eV_per_atom": -0.592, "structure_is_by_analogy": true}, {"formula": "La3In", "space_group": "P6_3/mmc", "share_of_atoms": 0.151, "formation_energy_eV_per_atom": -0.392, "structure_is_by_analogy": true}], "energy_above_that_mixture_meV_per_atom": 94}, "notes_on_the_results": {"notes": ["The La₃In in the mixture lies 6 meV per atom below a measured form, which is in space group Pm-3m (COD 1538828).", "The magnetic order is undecided, since the lowest states are too close to rank with confidence. DFT often gives a metal weak moments that the real one lacks, so this one's may not be real."]}, "run_times": {"relaxation_and_ground_state": ["The learned potential PET-MAD, first guess at the structure, which DFT may not use (11 atoms): 13 s on 4 vCPUs (Intel Xeon).", "r²SCAN single point, 2 runs (11 atoms): 13 s (100 k-points, light settings) and 66 s (30 k-points, spin-polarised) on 4 vCPUs (AMD EPYC).", "r²SCAN single point, 46 runs (spin-polarised): from 14 s (11 atoms, 100 k-points, light settings) to 2.3 min (22 atoms, 50 k-points, light settings) on 16 vCPUs, summing to 31 min.", "r²SCAN relaxation, 5 runs (spin-polarised): from 58 s (11 atoms, 140 k-points, 6 steps) to 2.6 min (22 atoms, 66 k-points, 4 steps) on 16 vCPUs, summing to 8.6 min.", "r²SCAN single point with band energies (22 atoms, 144 k-points, bands at 124 k-points, spin-polarised): 2.5 min on 16 vCPUs (AMD EPYC).", "Together these used 11 vCPU-hours."]}}